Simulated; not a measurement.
{"formula": "ZrSe2", "space_group": "P-3m1", "property": "phonon spectrum", "method": {"name": "harmonic phonons by finite displacements in r²SCAN+rVV10", "program": "The DFT code for the forces and phonopy 4.13 for the interpolation, with our own scripts for the force constants and sums", "known_error": "In our tests of r²SCAN on insulators without moments, the highest optical frequency at Γ, without any longitudinal shift, was typically 1.3% from the measured one (91 crystals) and the entropy at 298 K 1.2% (62), with nine in ten within about 6 and 4%, but one soft polar mode was 30% too low."}, "notes": ["The force constants are from frozen waves at 8 distinct wavevectors, on a superlattice that is at least 12 Å across.", "The LO–TO splitting is from Born charges and ε∞ found by perturbation theory with r²SCAN.", "The optical frequencies at Γ are without the shift of the longitudinal modes.", "The sums over the modes are given whether or not the crystal survives to each temperature, and leave out anharmonicity and thermal expansion.", "An instability between the calculated wavevectors could be missed, as could a weak one to a uniform strain.", "The Debye temperature is that of a Debye spectrum with the same mean frequency, and can lie far from the usual one, which rests on the sound waves.", "The dispersion's lines are in the reciprocal axes of the conventional cell, and run from Γ up to the wave that doubles the primitive cell. A point with * is interpolated, which is least sure for the lowest branches, and can make a real mode imaginary. At ζ = 0 the longitudinal modes have their shift for that direction."], "caution": "Some of these results are doubtful; see the notes after them.", "structure": {"cell": {"a": 3.788, "c": 6.183}, "sites": [["Zr", "1a", 0, 0, 0], ["Se", "2d", "1/3", "2/3", 0.2537]], "relaxed_in": "r²SCAN+rVV10", "starting_structure": "a calculated one from the Materials Project"}, "values": {"has_imaginary_modes": false, "highest_frequency_cm-1": 265, "optical_frequencies_at_gamma_cm-1": [116, 116, 149, 149, 195, 251], "highest_longitudinal_frequency_at_gamma_cm-1": 264, "frequencies_at_zone_boundary_cm-1": {"A": [25, 25, 47, 119, 119, 147, 147, 190, 265], "L": [63, 93, 117, 132, 146, 168, 174, 194, 254], "M": [67, 95, 118, 136, 144, 168, 174, 192, 259]}, "dispersion_cm-1": {"(ζ, 0, 0)": {"ζ = 0": [0, 0, 0, 116, 149, 149, 195, 240, 251], "ζ = 1/8*": [22, 39, 62, 120, 147, 152, 193, 239, 246], "ζ = 1/4": [44, 65, 105, 125, 146, 159, 188, 215, 253], "ζ = 3/8*": [61, 84, 120, 128, 147, 166, 186, 189, 259], "ζ = 1/2": [67, 95, 118, 136, 144, 168, 174, 192, 259]}, "(ζ, ζ, 0)": {"ζ = 0": [0, 0, 0, 116, 149, 149, 195, 240, 251], "ζ = 1/6*": [49, 78, 112, 139, 145, 164, 186, 215, 245], "ζ = 1/4": [63, 109, 135, 148, 150, 170, 187, 205, 240], "ζ = 1/3*": [64, 133, 133, 152, 152, 169, 192, 225, 225], "ζ = 1/2": [67, 95, 118, 136, 144, 168, 174, 192, 259]}, "(0, 0, ζ)": {"ζ = 0": [0, 0, 0, 116, 116, 149, 149, 195, 264], "ζ = 1/8*": [10, 10, 18, 117, 117, 148, 148, 195, 264], "ζ = 1/4*": [18, 18, 33, 118, 118, 148, 148, 193, 264], "ζ = 3/8*": [23, 23, 43, 119, 119, 147, 147, 191, 265], "ζ = 1/2": [25, 25, 47, 119, 119, 147, 147, 190, 265]}}, "density_of_states": {"bin_width_cm-1": 20, "percent_of_modes": [0, 2, 6, 8, 5, 6, 14, 17, 11, 14, 5, 4, 9, 0]}, "mean_frequency_cm-1": 149, "mean_frequency_by_element_cm-1": {"Zr": 149, "Se": 148}, "debye_temperature_of_the_mean_frequency_K": 285, "widest_gap_cm-1": 0, "zero_point_energy_meV_per_atom": 27.7, "vibrational_free_energy_meV_per_atom": {"50 K": 27, "100 K": 22, "200 K": 1, "298 K": -31, "600 K": -174, "1000 K": -423}, "vibrational_entropy_J_per_K_mol_atoms": {"50 K": 4.3, "100 K": 13.0, "200 K": 27.0, "298 K": 36.3, "600 K": 53.3, "1000 K": 65.9}, "isochoric_heat_capacity_J_per_K_mol_atoms": {"50 K": 8.2, "100 K": 17.1, "200 K": 22.4, "298 K": 23.8, "600 K": 24.6, "1000 K": 24.8}, "isochoric_specific_heat_at_298_K_J_per_g_K": 0.286, "mean_on_site_force_constant_N_per_m": {"Zr": 148, "Se": 114}, "rms_displacement_along_one_axis_at_298_K_Å": {"Zr": 0.101, "Se": 0.095}, "rms_displacement_along_one_axis_at_0_K_Å": {"Zr": 0.041, "Se": 0.042}, "rms_displacement_by_axis_at_298_K_Å": {"Zr": {"c": 0.127, "perpendicular to c": 0.085}, "Se": {"c": 0.1, "perpendicular to c": 0.092}}}, "ground_state": {"method": "r²SCAN+rVV10", "program": "dft", "energy_above_hull_meV_per_atom": 0, "magnetic_order": "none"}, "notes_on_the_results": {"notes": ["The zone's boundary is listed only where a wave doubles the cell. The softest mode there has 61% of its kinetic energy on Se and 39% on Zr, and moves the atoms mostly perpendicular to c.", "The spectrum has no gap wider than 6 cm⁻¹.", "The displacements are rough, since they rest on long waves that slide layers, chains or molecules past one another.", "The remaining notes are on the crystal's structure and ground state.", "At its size, the gap in r²SCAN+rVV10 is typically 20 to 40% too narrow, by our tests, and can be under half the real one."]}, "run_times": {"this_property": ["r²SCAN+rVV10 single point, 5 runs (3 atoms, 864 k-points): 43 to 47 s each on 4 vCPUs (AMD EPYC), summing to 3.6 min.", "r²SCAN+rVV10 single point, 22 runs: from 21 s (6 atoms, 432 k-points) to 81 s (12 atoms, 216 k-points) on 16 vCPUs, summing to 15 min.", "r²SCAN DFPT permittivity and Born charges with their ground state (3 atoms, 320 k-points, 1,568-point k-mesh for the field's response in a reduced basis): 4.8 min on 4 vCPUs (Intel Xeon).", "phonopy, phonon spectrum and thermal properties from given force constants (3 atoms): 2 s on 4 vCPUs (AMD EPYC).", "phonopy, phonon density of states from given force constants (3 atoms): 1 s on 4 vCPUs (AMD EPYC).", "phonopy, phonon dispersion from given force constants (3 atoms): 2 s on 4 vCPUs (AMD EPYC).", "Together these used 4.6 vCPU-hours."]}}